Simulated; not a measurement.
{"formula": "Hf2V3Rh", "space_group": "R-3m", "property": "optical response and colour of a metal", "method": {"name": "r²SCAN", "program": "dft", "known_error": "In our tests on 21 metals, its reflectance near 633 nm missed the measured one by 4 percentage points in the median, but by 19 to 28 in copper, TiN and AuAl₂, and in an earlier test by 38 in VN."}, "notes": ["The spectrum is that of independent particles, without local fields or spin–orbit coupling. The free electrons' damping isn't calculated, but taken as 0.1 eV. The transitions between bands are smeared by 0.1 eV, and their lifetimes, which would smooth peaks and dips, are left out.", "A reflectance is a flat surface's at normal incidence, and the colour is that of its mirror reflection in daylight. They and ε are means over polarisations. The film is free-standing and has that mean ε, and the sunlight is AM1.5G. The sphere is far smaller than the wavelength, and a value for a range is a mean over photon energy.", "The lowest plasmon is taken as the first energy at which ε₁ rises through zero with an ε₂ under 2, or under 5 if that zero is sharp. The strongest peak of energy loss can lie far higher. Over 8 eV ε₁ often grazes zero, so the plasmon can be many eV wide, and another zero could have counted. Its energy hasn't been tested against measurement."], "values": {"unscreened_plasma_energy_of_free_electrons_eV": 2.96, "least_unscreened_plasma_energy_over_polarisations_eV": 2.81, "polarisation_of_plasmon_and_onset": "along c", "lowest_plasmon_eV": 9.11, "interband_onset_eV": null, "reflectance_percent": {"450 nm": 56, "550 nm": 64, "633 nm": 67, "650 nm": 68}, "permittivity_at_633_nm": {"ε1": -11, "ε2": 31}, "interband_ε2": {"0.5 eV": 83, "0.75 eV": 79, "1 eV": 50, "1.25 eV": 46, "1.5 eV": 49, "2 eV": 29, "3 eV": 16, "5 eV": 8.9}, "plasmonic_quality_−ε1/ε2_at_633_nm": 0.37, "colour_CIELAB": {"L*": 84, "a*": -1, "b*": 7, "C*": 7}, "sunlight_absorbed_by_an_opaque_piece_percent": 36, "daylight_through_a_10_nm_film_percent": 17, "width_of_hyperbolic_range_eV": 0.0, "absorption_of_a_small_sphere_in_water_um2_per_um3": {"400 to 700 nm": 13, "700 to 1350 nm": 2.9}, "mean_interband_ε2_from_800_to_2500_nm": 60}, "structure": {"cell": {"a": 5.135, "c": 12.703}, "sites": [["Hf", "6c", 0, 0, 0.375], ["V", "9d", 0.5, 0, 0.5], ["Rh", "3a", 0, 0, 0]], "relaxed_in": "r²SCAN", "starting_structure": "a calculated one from the Alexandria database"}, "ground_state": {"method": "r²SCAN", "program": "dft", "energy_above_hull_meV_per_atom": 0, "magnetic_order": "none"}, "notes_on_the_results": {"notes": ["The free electrons' plasma energy is 2.96 eV (2.8 across c and 3.2 along c). The plasmon is given for light polarised along c, where the crystal conducts best. That polarisation's ε₁ first rises through zero at 0.29 eV, but with an ε₂ of 86 that is too damped to count as a plasmon. The lowest zero that is sharp, or has little loss, is the plasmon at 9.11 eV.", "Up to 8 eV, the mean ε₂ of the transitions between bands has a local peak of 86 at 0.6 eV. For light polarised along c, the ε₂ of the transitions between bands is already over 1 at 0.3 eV, the lowest energy that is looked at, so no onset is given. A clear window, in which it stays under 1 just above the plasmon, is looked for only where the plasmon lies under 5 eV.", "At 633 nm, depending on the polarisation, it reflects 66% across c and 69% along c, a contrast of 3 points.", "The absorption of a small sphere of it in water has no strong, clear peak between 0.5 and 5 eV, but rises to 59 μm² per μm³ by 5 eV. The sphere's plasmon needs ε₁ near −3.5 and a small ε₂.", "From 0.76 eV to 1.00 eV, ε₁ is negative for one polarisation and positive for another. But to count as hyperbolic it has to be larger in size than ε₂ in both, and no such range is 0.05 eV wide. Within that stretch it comes nearest at 0.88 eV, where ε is 7.4 + 61i across c and −6.9 + 64i along c."]}, "run_times": {"this_property": ["r²SCAN single point with independent-particle optics (6 atoms, 9×9×9 k-mesh, 60 empty bands, k·p interpolation between the k-points): 15 min on 4 vCPUs (AMD EPYC)."]}}